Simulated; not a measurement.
{"formula": "Ca3NiMnO6", "space_group": "R-3c", "property": "band gap", "method": {"name": "HSE06, without phonons or spin–orbit coupling", "program": "dft", "known_error": "In our tests on 44 magnetic insulators of 3d metals, HSE06 missed the measured gap, mostly an edge of absorption, by 0.7 eV on average, and was usually too wide."}, "notes": ["The least direct gap is taken within one spin.", "Excitations within a partly filled d shell can absorb light far below this gap.", "Coordinates of k are in the reciprocal axes of the conventional cell.", "The remaining notes are on the crystal's structure and ground state.", "r²SCAN+U can choose the wrong magnetic order, or give one to a crystal that really has none."], "caution": "The crystal's structure or ground state is in some doubt; see the notes after the results.", "structure": {"cell": {"a": 9.104, "c": 10.543}, "sites": [["Ca", "18e", 0.3619, 0, 0.25], ["Ni", "6a", 0, 0, 0.25], ["Mn", "6b", 0, 0, 0], ["O", "36f", 0.0302, 0.1799, 0.3916]], "relaxed_in": "r²SCAN+U (U = 2.4 eV on Ni and 1.7 eV on Mn)", "starting_structure": "a calculated one from the Materials Project"}, "values": {"band_gap_eV": 4.08, "gap_type": "indirect", "valence_top_at": "zone-boundary point k = (0.5, 0.5, 0)", "conduction_bottom_at": "Γ", "least_direct_gap_eV": 4.22, "least_direct_gap_at": "zone-boundary point k = (0.5, 0, 0.5)", "sizes_of_the_largest_moments_within_atomic_spheres_μB": {"Mn": 2.61, "Ni": 1.68}}, "measured": ["Measured: ordered moment 2.2 μB (for Mn, neutron powder diffraction).", "Measured: ordered moment 1.4 μB (for Ni, neutron powder diffraction)."], "ground_state": {"method": "r²SCAN+U", "program": "dft", "energy_above_hull_meV_per_atom": 2, "band_gap_eV": 2.95, "magnetic_order": "ferrimagnetic", "kind_of_order_is_decided_in_this_method": false}, "notes_on_the_results": {"notes": ["Both edges belong to the majority spin.", "The remaining notes are on the crystal's structure and ground state.", "The magnetic order is undecided, since the lowest states are too close to rank with confidence.", "The gap depends on the order: in r²SCAN+U and on the same k-points, another state, with opposed spins and no net moment, has a gap that is 0.09 eV wider."]}, "run_times": {"this_property": ["HSE06 single point with band energies (22 atoms, 32 k-points, bands at 1 k-point, spin-polarised): 3.0 min on 16 vCPUs (AMD EPYC)."]}}